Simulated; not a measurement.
{"formula": "GaAl3N4", "space_group": "Pm", "property": "point defect", "of": {"defect": "N on Ga's site"}, "method": {"name": "DD-RSH-CAM supercell at one k-point, with the atoms held where r²SCAN left them after a search in PBEsol, and corrected for its size", "program": "VASP 6.6.1, with our DFT code for the band gap and the permittivities, and pydefect 0.10.1 for the correction", "known_error": "This sort of defect wasn't checked systematically, but donors' levels deeper than 0.1 eV were 0.4 eV from measured ones on average, and anion vacancies' 0.2 eV."}, "notes": ["Charges from +2 to −4 were calculated, in a supercell of 64 atoms whose images lie 9.7 Å apart. There, at one mean-value k-point, away from Γ, VASP relaxed 25 defect structures with PBEsol, and then, with r²SCAN, the best at each charge that the defect held. A relaxation stops, often at its first step in the second functional, once it is predicted to gain under 4 meV more in the first or 8 meV in the second, and that gain is counted. One that runs out of steps may have up to 50 meV left. The size correction (after Kumagai and Oba) uses a static permittivity of 8.1 to 9.4 by axis.", "Only the nearest neighbours are listed, so longer bonds may be left out.", "The remaining notes are on the crystal's structure and ground state.", "The gap in r²SCAN is typically 20 to 30% too narrow, by our tests."], "caution": "Some of these results are doubtful; see the notes after them.", "structure": {"cell": {"a": 5.038, "b": 3.125, "c": 5.411, "beta": 90.04}, "sites": [["Ga", "1a", 0, 0, 0], ["Al", "1a", 0.4985, 0, 0.3346], ["Al", "1b", 0.4988, 0.5, 0.8313], ["Al", "1b", 0.9992, 0.5, 0.4989], ["N", "1a", 0.3888, 0, 0.9999], ["N", "1a", 0.8761, 0, 0.3403], ["N", "1b", 0.3768, 0.5, 0.4991], ["N", "1b", 0.8741, 0.5, 0.8255]], "relaxed_in": "r²SCAN", "starting_structure": "a calculated one from the Materials Project"}, "values": {"host_band_gap_eV": 5.7, "stable_charges": null, "transition_levels": [{"charges": "+2/+1", "above_valence_band_eV": 1.62, "below_conduction_band_eV": 4.07}, {"charges": "+1/0", "above_valence_band_eV": 2.83, "below_conduction_band_eV": 2.87}, {"charges": "0/-1", "above_valence_band_eV": 2.98, "below_conduction_band_eV": 2.71}, {"charges": "-1/-3", "above_valence_band_eV": null, "below_conduction_band_eV": null}]}, "ground_state": {"method": "r²SCAN", "program": "our DFT code", "energy_above_hull_meV_per_atom": 4, "magnetic_order": "none"}, "notes_on_the_results": {"notes": ["VASP then ran DD-RSH-CAM on seven of the defect's structures and on the perfect cell, with the atoms held. Those are the states that were stable in r²SCAN or might become so, and the hybrid hasn't tested any other charge. The valence-band top is the perfect cell's highest level, moved by r²SCAN's step from its k-point to the true top, and the gap of 5.7 eV is DD-RSH-CAM's by our DFT code. DD-RSH-CAM's share of exact exchange falls from 100% at short range to 22% at long range, which is the inverse of the crystal's electronic permittivity, and is half way between at 0.3 Å.", "At a charge of −2 it was run only without spin, between two states that have spin. So a lower state there may have been missed, and the level that skips it isn't settled.", "As the Fermi level rises through the gap, the defect's charge seems to go from +2 to +1, then 0, then −1, then −3. (+2/+1) lies 1.62 eV above the valence-band top and 4.07 eV below the conduction-band bottom. (+1/0) lies 2.83 eV above the valence-band top and 2.87 eV below the conduction-band bottom. (0/−1) lies 2.98 eV above the valence-band top and 2.71 eV below the conduction-band bottom. (−1/−3) isn't settled, and came out 4.39 eV above the valence-band top and 1.30 eV below the conduction-band bottom. It takes more than one electron at once, but there the charge −2 lies 0.02 eV higher, so near that a negative U isn't shown.", "Counting from the valence-band top, the study from r²SCAN's energies, in HSE06's gap of 4.9 eV, has (+2/+1) at 1.05 eV; (+1/0) at 2.38 eV; (0/−1) at 2.53 eV; (−1/−2) at 3.63 eV; (−2/−3) at 4.03 eV. That puts (+2/+1) 3.88 eV, (+1/0) 2.55 eV, (0/−1) 2.40 eV, (−1/−2) 1.29 eV and (−2/−3) 0.90 eV below HSE06's conduction-band bottom.", "At a charge of +2, it has 4 N at 1.54 to 1.57 Å, where Ga had 4 N at 1.93 to 1.96 Å. At a charge of +1, with one unpaired electron and 82% of the atoms' spin on two N, it has 3 N at 1.49 Å, where Ga had 4 N at 1.93 to 1.96 Å (of which 1 N is now 2.44 Å away), and lies 0.4 Å off the site. At a charge of 0, it has 3 N at 1.53 to 1.59 Å, where Ga had 4 N at 1.93 to 1.96 Å (of which 1 N is now 2.71 Å away), and lies 0.3 Å off the site. At a charge of −1, with one unpaired electron and 79% of the atoms' spin on one N, it has 2 N at 1.48 Å, where Ga had 4 N at 1.93 to 1.96 Å (of which 2 N are now 2.62 to 2.66 Å away), and lies 0.6 Å off the site. At a charge of −3, with one unpaired electron and 87% of the atoms' spin on two N, it has 1 N at 1.37 Å, where Ga had 4 N at 1.93 to 1.96 Å (of which 3 N are now 2.85 to 3.59 Å away), and lies 1.9 Å off the site.", "At a charge of −2, DD-RSH-CAM leaves a force of 3.3 eV/Å, net of any in the perfect cell, on an atom of a localised state that misses being stable by 0.02 eV, so that state might gain up to some tenths of an eV by relaxing.", "The charge 0 is stable by only 0.07 eV, which is within this method's error, so it may not be stable at all.", "Another form of this crystal is 3 meV per atom lower, so this one may be unstable to a distortion that this supercell can't hold."]}, "run_times": {"this_property": ["Our DFT code, r²SCAN DFPT permittivity and Born charges with their ground state (8 atoms, 108 k-points, further k-points of its own for the field's response): 5 s on 16 vCPUs (AMD EPYC).", "Our DFT code, RPA@r²SCAN dielectric matrix at one q-point with its ground state (8 atoms, 8 k-points, 765 empty bands, 150 eV screening cutoff): 8 s on 4 vCPUs (AMD EPYC).", "Our DFT code, DD-RSH-CAM single point (8 atoms, 72 k-points): 9 s on 16 vCPUs (AMD EPYC 9R45).", "Our DFT code, DD-RSH-CAM's screened stand-in single point with band energies (8 atoms, 72 k-points, bands at 2 k-points): 20 s on 16 vCPUs (AMD EPYC).", "Our DFT code, r²SCAN single point (8 atoms, 108 k-points): 5 s on 4 vCPUs (AMD EPYC 9R45).", "Our DFT code, HSE06 single point with band energies (8 atoms, 72 k-points, bands at 2 k-points): 32 s on 16 vCPUs (Intel Xeon).", "Our DFT code, r²SCAN single point with band energies (8 atoms, 216 k-points, bands at 4 k-points): 9 s on 4 vCPUs (Intel Xeon Platinum 8375C).", "Our DFT code, r²SCAN DFPT Γ-point phonons, permittivity and Born charges with their ground state (8 atoms, 108 k-points, further k-points of its own for the field's response): 11 s on 16 vCPUs (Intel Xeon).", "pydefect, finite-size charge corrections, 32 runs: 2 s each on 4 vCPUs (Intel Xeon), summing to 64 s.", "Its runs, timed or not, include those on the perfect crystal, and the semilocal search for the defect's structures."]}}